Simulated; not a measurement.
{"property": "capture of carriers at a defect's level", "host": "monoclinic HfO₂", "formula": "HfO2", "space_group": "P2_1/c", "defect": "Sc on a site of Hf next to Si on a site of Hf", "symbol": "Sc_Hf–Si_Hf", "level": "(+1/0)", "series": ["Capture at the levels of Sc_Hf–Si_Hf in monoclinic HfO₂", "Capture at the (+1/0) level of Sc_Hf in monoclinic HfO₂, alone and with a neighbouring defect", "Capture at the (+1/0) level of Si_Hf in monoclinic HfO₂, alone and with a neighbouring defect"], "method": "Every value is calculated by DFT, and not measured, in our plane-wave PAW DFT code. Each is under its method's name: the screened hybrid HSE06; DD-r²SCAN, which is r²SCAN with a share of 1/ε∞ = 0.22 of unscreened exact exchange; the middle-range hybrid HISS; or plain r²SCAN, whose gap is too narrow. The cell has 144 sites, on r²SCAN's lattice, with one mean-value k-point and smooth cutoffs centred on 510 eV (HSE06 and HISS) and 540 eV (DD-r²SCAN and r²SCAN). Each charge's start came from a search of many sites, shapes and spins in r²SCAN and HSE06, on an earlier build. HSE06 relaxed those starts. To find two states that a downhill path joins, one charge's structure is then given the other charge and relaxed. Each method relaxed both states at those spins, and followed each along the line through the minima, with closed shells kept unpolarised. Lower electronic states were searched for at both minima's structures, and not at the other points. The points take a looser SCF tolerance than the default, which moved a test's energy by under 0.2 meV. Where the carrier leaves its orbital on the defect, the difference of the two curves is extended as a straight line. Levels have Kumagai and Oba's correction (Phys. Rev. B 89, 195205), and count from that method's own band edges. The ions beyond the cell are added, as a second vibration that a point charge displaces, to the relaxation energies, Huang–Rhys factors, light, barriers and cross-sections. Cross-sections follow Alkauskas, Yan and Van de Walle (Phys. Rev. B 90, 075202), on each method's anharmonic curves. All take HSE06's electron–phonon coupling with the bands within 26 meV of the edge, uncorrected for the cell's charge, and a point charge's Sommerfeld factor at HSE06's harmonic mean mass. That analysis is by our own code. There is no spin–orbit coupling, dispersion term, vibrational entropy or narrowing of the gap by vibrations.", "lab_check": {"result": "This kind missed most of the marks that were set before it was compared with measurements. Only its levels passed. The figures are HSE06's, mostly for Si, Ge and GaN, and no gate oxide or silicon nitride was checked.", "levels": "Passed in HSE06 and DD-r²SCAN, and missed in the other two. 55 of 57 were found, and missed by 0.13 eV on average (10% of the gap), and by up to 0.67. DD-r²SCAN's missed by 0.13, HISS's by 0.18 and r²SCAN's by 0.28. Differences within a host missed by 0.14 eV, which is 90% of their mean size, though those over 0.2 eV had the right sign in 93% of pairs. The only three in oxides (Ga₂O₃ and ZnO) were all about 0.4 eV too shallow (34 to 71% of their depth). HSE06's gaps of GaN and AlN are 8% too narrow, and the other hybrids' 5 to 16% too wide. Oxides' gaps may be further off.", "relaxation_energies": "Missed. 20 were too large by 0.17 eV on average (53% of the measured mean), as an offset and not a factor, and the other hybrids' were larger still. In GaN about 0.07 eV of that comes from how the measured ones are defined. Changes within a host were good to 28%, and those over 0.1 eV had the right sign in 96% of pairs. Ten phonon energies were 37% too low, largely as they leave out the ions beyond the cell.", "light": "Missed. All 16 energies were too low, by 0.45 eV on average (17%; DD-r²SCAN's missed by 12% and HISS's by 11%) and by up to 1.3 in ZnO, though changes over 0.2 eV within a host all had the right sign. Ten widths in GaN were within 11% on average, but their order was unreliable.", "cross_sections": "Missed badly. 30 of 44 got a value. The 16 that release under three times their relaxation energy were off by a median factor of 10, and by up to 10⁵. The other 14 were off by a median factor of about 6,000, and by up to 10¹⁰ or more, nearly all too low, as were all 7 at attractive centres.", "barriers": "Missed. The cross-sections' own had a value for only 11, which missed by 0.02 eV on average, or as much as their size. Of the 16 classical barriers on the curves, 8 were under 0.1 eV, and the rest were 0.12 to 2.3 eV. So a high barrier or a small cross-section here doesn't show that the real capture is slow."}, "known_error": "A random sample, of 69 levels of 25 defects, was repeated in HSE06 in a cell about twice as large, at one k-point. In gaps over 2 eV the levels moved by 0.3% of the gap on average, the relaxation energies by 1.5% of their mean and the barriers by 5% of theirs. In narrower gaps those were 1.3%, 7% and 27%, the last mostly in a few cases. Cross-sections typically moved under twofold, but at worst by over 10⁵ (in Ge). By the later, fuller set of those repeats, about one in nine distances between the minima, and one in seven Huang–Rhys factors, moved by 10% or more. Searching 26 crossings in all coordinates changed their barriers by about 20% of their mean, and lowered 5 by over 0.1 eV. In a small cell, VASP's HSE06 repeated 172 sums of the two relaxation energies to 0.3% of their mean in the wider gaps, and to 0.5% in the narrower. In one more it ended in another electronic state, and was 55% higher. A barrier that rests on an extended curve is rough. Searching 61 defects again, with three times the random moves, found a lower state at 7 of their 183 stable charges (4%).", "definitions": "Q is the mass-weighted distance along the straight line from the higher charge's minimum (x = 0) to the lower's (x = 1). A charge's relaxation energy is its energy at the other's structure above its own minimum. Its phonon energy is from the cell's curvature along Q about that minimum, and its Huang–Rhys factor counts the phonons in its relaxation. A barrier on the curves is the least classical energy at which the two states meet, with the carrier at its band's edge. Tunnelling or a crossing off the line can make a real activation energy far lower, and a repulsive centre's field adds to it. Marcus's is (released − λ)²/4λ, for the mean relaxation energy λ, where the two are within twofold. A capture is inverted if it releases more than the final charge's relaxation energy. Light's energies are vertical ones, between the level and that band's edge. They're given where they lie in the gap and both charges keep the carrier on the defect, and don't show that it glows. A width is at half height, for a Gaussian. It takes one vibration along the line for all those in the cell, and so is narrower than they would give wherever soft and stiff ones both take part. A cross-section is for direct capture by many phonons alone, into one final structure, and is the coefficient over √(3kT/m), with the density-of-states mass. It leaves out capture through excited or hydrogen-like states, other vibrations, Auger capture and light, so a real one can be far larger. The carrier is taken to be in its band, though many oxides trap holes by themselves. A host's atom between the sites, with an empty site beside it, has sometimes just swung aside by about 1 Å, with its bonds whole. A small v is a vacancy.", "notes_with_values_in_HSE06_unless_they_name_another_method": ["In this host HSE06 traps a hole with no defect, about 0.11 eV from its band's edge. So a defect binds one only by as much as its level is deeper than that.", "Some of these results are doubtful; see the notes after them."], "band_gap_eV": {"HSE06": 5.72, "DD-r²SCAN": 6.58, "HISS": 6.58, "r²SCAN": 4.59}, "level_above_valence_band_eV": {"HSE06": 0.49, "DD-r²SCAN": 1.04, "HISS": 1.08, "r²SCAN": -0.08}, "distance_between_the_minima_u½Å": {"HSE06": 2.66, "DD-r²SCAN": 2.83, "HISS": 3.03, "r²SCAN": 2.02}, "longest_move_of_an_atom_Å": {"HSE06": 0.25, "DD-r²SCAN": 0.23, "HISS": 0.22, "r²SCAN": 0.19}, "part_of_each_relaxation_energy_from_ions_beyond_the_cell_eV": 0.28, "states": [{"charge": 1, "net_spin_μB": 2, "structure_in_HSE06": "One Si lies 0.40 Å from a 7-fold site of Hf, with 6 O at 1.75 to 1.88 Å. One Sc lies on a 7-fold site of Hf, with 7 O at 2.04 to 2.65 Å. Those two atoms are 4.19 Å apart.", "relaxation_is_a_rough_one_from_an_extended_curve_in": "HSE06 and r²SCAN", "relaxation_energy_eV": {"HSE06": 0.92, "DD-r²SCAN": 1.04, "HISS": 1.16, "r²SCAN": 0.54}, "phonon_energy_meV": {"HSE06": 29, "DD-r²SCAN": 29, "HISS": 29, "r²SCAN": 21}, "Huang_Rhys_factor": {"HSE06": 26.0, "DD-r²SCAN": 30.0, "HISS": 34.0, "r²SCAN": 16.0}}, {"charge": 0, "net_spin_μB": 1, "structure_in_HSE06": "One Si lies 0.37 Å from a 7-fold site of Hf, with 6 O at 1.75 to 2.00 Å. One Sc lies on a 7-fold site of Hf, with 6 O at 2.04 to 2.26 Å. Those two atoms are 4.22 Å apart.", "relaxation_energy_eV": {"HSE06": 1.14, "DD-r²SCAN": 1.23, "HISS": 1.34, "r²SCAN": 0.71}, "phonon_energy_meV": {"HSE06": 34, "DD-r²SCAN": 34, "HISS": 33, "r²SCAN": 31}, "Huang_Rhys_factor": {"HSE06": 28.0, "DD-r²SCAN": 31.0, "HISS": 35.0, "r²SCAN": 17.0}}], "electron_capture": {"reaction": "Sc_Hf–Si_Hf(+1) + e⁻ → Sc_Hf–Si_Hf(0)", "centre": "attractive", "energy_released_eV": {"HSE06": 5.23, "DD-r²SCAN": 5.54, "HISS": 5.5, "r²SCAN": 4.67}, "barrier_rests_on_an_extended_curve_in": "HSE06, DD-r²SCAN and HISS", "barrier_on_the_curves_eV": {"HSE06": "over 2.5", "DD-r²SCAN": "over 2.5", "HISS": "over 2.5", "r²SCAN": "over 2.5"}, "Marcus's_barrier_eV": {"HSE06": "over 2.5", "DD-r²SCAN": "over 2.5", "HISS": "over 2.5", "r²SCAN": "over 2.5"}, "emitted_light_eV": {"HSE06": 4.09, "DD-r²SCAN": 4.31, "HISS": 4.16, "r²SCAN": 3.96}, "its_width_at_0_K_eV": {"HSE06": 0.52, "DD-r²SCAN": 0.53, "HISS": 0.55, "r²SCAN": 0.47}, "absorbed_light_that_frees_the_carrier_eV": {"DD-r²SCAN": 6.58}, "doubts_on_the_cross_section": "In HSE06 the capture releases over three times its relaxation energy, where one vibration gives far too little, and other routes usually take over. An attractive centre often captures much faster through its hydrogen-like states.", "direct_multiphonon_cross_section_at_300_K_cm²": {"HSE06": "under 1e-24", "DD-r²SCAN": "under 1e-24", "HISS": "under 1e-24", "r²SCAN": "under 1e-24"}, "in_HSE06": {"coupling_eV_per_u½Å": 0.02, "coupling_taken_at": "Sc_Hf–Si_Hf(+1)", "Sommerfeld_factor_at_300_K": 10.0}}, "hole_capture": {"reaction": "Sc_Hf–Si_Hf(0) + h⁺ → Sc_Hf–Si_Hf(+1)", "centre": "neutral", "energy_released_eV": {"HSE06": 0.49, "DD-r²SCAN": 1.04, "HISS": 1.08, "r²SCAN": -0.08}, "barrier_rests_on_an_extended_curve_in": "HSE06 and r²SCAN", "barrier_on_the_curves_eV": {"HSE06": 0.06, "DD-r²SCAN": 0.0, "HISS": 0.0}, "Marcus's_barrier_eV": {"HSE06": 0.07, "DD-r²SCAN": 0.0, "HISS": 0.01, "r²SCAN": 0.2}, "absorbed_light_that_frees_the_carrier_eV": {"HSE06": 1.63, "DD-r²SCAN": 2.27, "HISS": 2.42, "r²SCAN": 0.63}, "doubts_on_the_cross_section": "A value over 1.4e-14 cm² passes what s-wave scattering allows at 300 K, so it only shows that the capture is very fast.", "direct_multiphonon_cross_section_at_300_K_cm²": {"HSE06": 2.7e-15, "DD-r²SCAN": 2.9e-14, "HISS": 2.8e-14, "r²SCAN": 8e-18}, "its_range_among_the_hybrids_in_decades": 1.0, "in_HSE06": {"coupling_eV_per_u½Å": 0.029, "coupling_taken_at": "Sc_Hf–Si_Hf(+1)", "Sommerfeld_factor_at_300_K": 1.0, "coefficient_at_300_K_cm³_per_s": 1.8e-08, "cross_section_cm²": {"150 K": 2.3e-15, "450 K": 3e-15}, "its_activation_energy_near_300_K_eV": 0.01}}, "agreement_between_methods": {"the_level_lies": {"in the gap's lower half": "HSE06, DD-r²SCAN and HISS", "outside the gap": "r²SCAN"}, "the_lower_barrier_on_the_curves_is": {"the hole's": "HSE06, DD-r²SCAN, HISS and r²SCAN"}, "the_electron's_capture_is": {"inverted": "HSE06, DD-r²SCAN, HISS and r²SCAN"}, "the_hole's_capture_is": {"not inverted": "HSE06, HISS and r²SCAN", "inverted": "DD-r²SCAN"}, "range_of_λ_among_the_hybrids_as_percent_of_its_mean": 19}, "atoms_in_HSE06": {"bonds_and_near_distances_that_change_most_Å_from_+1_to_0": ["O6–O13 2.49 → 2.15", "O6–Sc1 2.651 → 2.914", "Hf1–O5 2.383 → 2.222", "O4–Hf3 2.779 → 2.620", "O5–Si1 1.866 → 1.996", "O6–Si1 1.875 → 1.765", "Hf2–O13 2.192 → 2.084"], "columns": "atom | place at x = 0, in Å from the defect's middle | move to x = 1, in Å | moments at x = 0 and 1, in μB | Bader charges likewise", "nearest_atoms": ["Si1 | 1.49 -1.43 -0.37 | -0.01 -0.01 0.05 | 0.02 0.01 | 3.29 3.29", "Sc1 | -1.49 1.43 0.37 | -0.03 0.03 0.00 | 0.00 0.01 | 2.18 2.17", "O1 | -0.05 -2.26 -0.33 | -0.01 -0.02 -0.01 | 0.05 0.02 | -1.47 -1.49", "O2 | 2.44 -2.67 -1.26 | 0.00 0.00 0.01 | 0.00 0.00 | -1.50 -1.50", "O3 | 0.82 -0.64 -1.85 | -0.01 0.01 0.05 | 0.02 0.01 | -1.46 -1.46", "O4 | 2.20 -2.23 1.12 | -0.02 -0.14 0.02 | 0.07 0.00 | -1.47 -1.49", "O5 | 2.87 -0.24 -0.76 | 0.11 -0.01 -0.12 | 0.06 0.00 | -1.47 -1.47", "O6 | 0.69 -0.06 0.63 | 0.23 -0.05 0.07 | 0.85 0.56 | -0.89 -1.12", "O7 | -0.20 2.83 -0.37 | -0.01 0.02 0.01 | 0.01 0.00 | -1.36 -1.36", "O8 | -2.99 2.53 1.39 | -0.01 0.01 -0.01 | 0.00 0.00 | -1.40 -1.40", "O9 | -0.62 2.02 2.21 | 0.00 0.00 -0.03 | 0.00 0.00 | -1.36 -1.37", "O10 | -2.04 -0.08 -1.03 | 0.00 0.01 0.01 | 0.00 0.00 | -1.41 -1.41", "O11 | -2.58 2.46 -1.25 | -0.01 0.01 -0.01 | 0.00 0.00 | -1.40 -1.40", "O12 | -2.50 -0.16 1.59 | 0.00 0.00 0.01 | 0.00 0.00 | -1.40 -1.41", "O13 | 2.86 0.07 1.84 | -0.10 0.00 -0.04 | 0.71 0.35 | -0.87 -1.14", "Hf1 | 4.15 -1.63 -2.21 | -0.01 0.02 0.01 | 0.00 0.00 | 2.76 2.77", "Hf2 | 1.05 1.02 2.64 | 0.01 -0.04 -0.02 | 0.01 0.00 | 2.77 2.77", "O14 | -0.12 -0.52 3.25 | -0.03 0.02 0.07 | 0.04 0.00 | -1.34 -1.36", "Hf3 | 1.00 -4.25 2.60 | 0.03 0.02 -0.02 | 0.00 0.00 | 2.75 2.75"]}, "curves_in_HSE06": {"columns": "x | Q in u½Å | the cell's energy in eV above its own minimum, of Sc_Hf–Si_Hf(+1) | of Sc_Hf–Si_Hf(0). Brackets mark a point that the curve leaves out, as one charge's electrons are changing their state there or before it, and a dash one that wasn't obtained.", "points": ["-1.90 | -5.04 | 2.605 | (5.494)", "-1.39 | -3.70 | 1.401 | (4.029)", "-0.92 | -2.43 | 0.602 | 2.753", "-0.45 | -1.20 | 0.146 | 1.675", "0.00 | 0.00 | 0.000 | 0.852", "0.25 | 0.66 | 0.043 | 0.498", "0.50 | 1.33 | 0.168 | 0.230", "0.75 | 1.99 | 0.362 | 0.060", "1.00 | 2.66 | (0.502) | 0.000", "1.39 | 3.68 | (0.662) | 0.158", "1.74 | 4.63 | (1.110) | 0.624", "2.09 | 5.54 | (1.890) | 1.429", "2.42 | 6.44 | (3.069) | 2.637"]}, "host_crystal": {"primitive_cell_Å": ["5.1136 0.0000 -0.0068", "0.0000 5.1816 0.0000", "-0.8647 0.0000 5.2237"], "supercell_matrix": [[-1, 2, -1], [1, 2, 1], [2, -1, -1]], "nearest_image_Å": 12.4, "means_over_directions_in_r²SCAN": {"optical_permittivity": 4.55, "static_permittivity": 17.6, "mean_longitudinal_optical_phonon_meV": 83}, "masses_of_one_band_and_valley_in_HSE06": {"electron": {"density_of_states": 1.6, "harmonic_mean": 1.3}, "hole": {"density_of_states": 3.1, "harmonic_mean": 2.7}}}, "notes_on_the_results": {"notes_with_values_in_HSE06_unless_they_name_another_method": ["The search for starts, in HSE06 or r²SCAN, met a state well under its own lowest Sc_Hf–Si_Hf(+1), at this charge or another, in which the host had rearranged further or another defect had formed. That state wasn't taken as a start.", "This Sc_Hf–Si_Hf(0) lies 0.05 eV above the lowest that was found at that charge. The level between the two charges' lowest states is at 0.44 eV from the valence band's edge.", "The search for starts, in HSE06 or r²SCAN, met a state well under its own lowest Sc_Hf–Si_Hf(0), at this charge or another, in which the host had rearranged further or another defect had formed. That state wasn't taken as a start.", "When the lowest Sc_Hf–Si_Hf(0) was given a hole, it relaxed to a state 0.20 eV above the lowest Sc_Hf–Si_Hf(+1).", "In HSE06, DD-r²SCAN and HISS a second electron changes its orbital between the two states, so a real capture probably passes through an excited state.", "In HISS the carrier moves to other atoms on the way to the conduction band, and the curves follow it. Its first orbital might give a lower barrier.", "In r²SCAN the level lies outside the gap, so one of the two charges would give up its carrier to a band.", "With no defect, this host traps two holes in HSE06 as an O–O bond, and this level is little deeper than that, if at all. "]}, "run_times": ["HSE06 relaxation and search for lower electronic states in our DFT code, 4 runs (144 atoms): 33 to 100 s each on one H100.", "HSE06 in our DFT code: both charges' relaxations, the points of both curves, and the searches for lower electronic states (144 atoms): 376 s on one H100.", "HSE06 relaxation of the perfect supercell, and band edges in the primitive cell, in our DFT code (144 atoms): 19 s on one H200.", "HSE06 electron–phonon couplings with the band edges in our DFT code (144 atoms): 126 s on one H100.", "DD-r²SCAN in our DFT code: both charges' relaxations, the points of both curves, and the searches for lower electronic states (144 atoms): 440 s on one H100.", "DD-r²SCAN relaxation of the perfect supercell, and band edges in the primitive cell, in our DFT code (144 atoms): 17 s on one H200.", "HISS in our DFT code: both charges' relaxations, the points of both curves, and the searches for lower electronic states (144 atoms): 420 s on one H100.", "HISS relaxation of the perfect supercell, and band edges in the primitive cell, in our DFT code (144 atoms): 49 s on one H200.", "r²SCAN in our DFT code: both charges' relaxations, the points of both curves, and the searches for lower electronic states (144 atoms): 1,664 s on 32 vCPUs (AMD EPYC 9755).", "r²SCAN relaxation of the perfect supercell, and band edges in the primitive cell, in our DFT code (144 atoms): 20 s on 32 vCPUs (AMD EPYC)."]}